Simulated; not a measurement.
{"formula": "HfTi2Fe3", "space_group": "P4/mmm", "property": "altermagnetism and spin splitting", "method": {"name": "r²SCAN", "program": "our DFT code", "known_error": "Its classing of a given order agreed with a second analysis for all 137 antiferromagnets in our tests, so it is as sure as the calculated order and structure."}, "notes": ["The values leave out spin–orbit coupling.", "The remaining notes are on the crystal's structure and ground state.", "r²SCAN puts the magnetic metals Cr, Fe and Co too low in energy beside many of their compounds, so one that has been made can seem unstable, most of all where that element is among its competing phases.", "r²SCAN can give a metal moments that are too large, or that the real one lacks, and can choose the wrong order."], "caution": "The crystal's structure or ground state is in some doubt; see the notes after the results.", "values": {"is_altermagnet": false, "largest_spin_moment_within_a_sphere_μB": 1.06}, "structure": {"cell": {"a": 3.012, "c": 9.006}, "sites": [["Hf", "1a", 0, 0, 0], ["Ti", "2g", 0, 0, 0.3387], ["Fe", "1d", 0.5, 0.5, 0.5], ["Fe", "2h", 0.5, 0.5, 0.1782]], "relaxed_in": "r²SCAN", "starting_structure": "a calculated one from the Alexandria database"}, "ground_state": {"method": "r²SCAN", "program": "our DFT code", "energy_above_hull_meV_per_atom": 54, "magnetic_order": "antiferromagnetic", "kind_of_order_is_decided_in_this_method": false}, "repeats": [{"of": "an analysis of altermagnetism", "report": ["VASP calculated it again in r²SCAN, from its magnetic order and with no atom moved. The largest moment in an atom's sphere is 1.13 μB, where it was 1.06.", "Spin symmetry: it isn't an altermagnet, since a translation takes one spin's atoms to the other's, which makes the two spins' bands the same at every k-point. None of the orders that the ground state searched is one.", "VASP made no search of its own for magnetic orders."], "run_times": {"this_calculation": ["VASP, r²SCAN single point (12 atoms, 36 k-points, spin-polarised, light settings): 64 min on 4 vCPUs (AMD EPYC).", "VASP, r²SCAN single point (12 atoms, 507 k-points, spin-polarised): 86 min on 16 vCPUs (Intel Xeon).", "Together these used 27 vCPU-hours."]}}], "notes_on_the_results": {"notes": ["In the calculated order, spins are parallel out to 8.52 Å, and opposed in all of the Fe1–Fe1 pairs at 9.01 Å and in none at 9.04 Å. An element's sites are numbered as they come in the structure. The real crystal's pattern can be another.", "It isn't an altermagnet, since a translation takes one spin's atoms to the other's, which makes the two spins' bands the same at every k-point. None of the orders that were searched is one.", "The remaining notes are on the crystal's structure and ground state.", "The magnetic order is undecided, since the lowest states are too close to rank with confidence."]}}